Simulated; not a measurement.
{"formula": "HfZrO4", "space_group": "Cmmm", "property": "large polarons", "method": {"name": "r²SCAN, by Fröhlich's model and Feynman's solution of it, from the band masses, the Born charges and the vibrations at Γ", "program": "dft", "known_error": "In our tests on six simple semiconductors and halides, the electrons' coupling lay within 20% of the value that follows from measurements in five (listed by Devreese, arXiv:cond-mat/0004497) and was half of it in CuCl (whose measured phonon we took from memory), and holes, edges of d or f bands and compounds of Pb, Bi or Po weren't tested."}, "notes": ["Spin–orbit coupling is left out. Where the edge is made of the p, d or f levels of Hf, it can change a mass severalfold, and the other values change with the mass.", "Masses are in electron masses, at the polar phonons' energy from each band edge, and α is the Fröhlich coupling. The model leaves out short-range forces, which can trap a carrier whatever its α.", "The remaining notes are on the crystal's structure and ground state.", "The gap in r²SCAN is typically 20 to 30% too narrow, by our tests."], "caution": "Some of these results are doubtful; see the notes after them.", "values": {"electron_frohlich_coupling": null, "electron_polaron_binding_meV": null, "electron_polaron_mass_m_e": null, "hole_frohlich_coupling": 3.43, "hole_polaron_binding_meV": 298, "hole_polaron_mass_m_e": 4.2, "mean_longitudinal_polar_phonon_meV": 83}, "structure": {"cell": {"a": 6.856, "b": 6.871, "c": 3.239}, "sites": [["Hf", "2a", 0, 0, 0], ["Zr", "2c", 0.5, 0, 0.5], ["O", "4g", 0.3043, 0, 0], ["O", "4j", 0, 0.1935, 0.5]], "relaxed_in": "r²SCAN", "starting_structure": "a calculated one from the Materials Project"}, "ground_state": {"method": "r²SCAN", "program": "dft", "energy_above_hull_meV_per_atom": 52, "magnetic_order": "none"}, "notes_on_the_results": {"notes": ["ε∞ is 4.52 and ε₀ is 29.9, and 1/ε∞ − 1/ε₀, as a mean over directions, is 0.188. The longitudinal polar modes that screen most lie between 51 and 92 meV.", "Electrons, at Γ: the conductivity mass is 0.94, and α uses ⟨√m⟩² = 1.2. Summed over the polar modes, α is 2.66, and with a mean phonon of 83 meV the length √(ħ/2mω) is 6.2 Å. The polaron is bound by 228 meV, and its mass is 2.0. With the band's anisotropy, the coupling is taken to add to the polaron's mass as α = 3.41 would in a round band. By direction and band, the masses run from about 0.59 to 8.3 or more, so one mass stands for them only roughly. None of these numbers for the electrons counts as a value, since in r²SCAN another valley, or a flat stretch of the band, lies within 0.05 eV of their edge, and the model leaves that out.", "Holes, at Γ: the conductivity mass is 2.0, and α uses ⟨√m⟩² = 2.0. Summed over the polar modes, α is 3.43, and with a mean phonon of 83 meV the length √(ħ/2mω) is 4.8 Å. The polaron is bound by 298 meV, and its mass is 4.2. So heavy a carrier, with so short a length, may really be a small polaron, which this model doesn't describe.", "The remaining notes are on the crystal's structure and ground state.", "Another structure of this formula, one from the Materials Project in space group I4_1md, lies 15 meV per atom below the crystal."]}, "run_times": {"this_property": ["r²SCAN DFPT Γ-point phonons, permittivity and Born charges with their ground state (6 atoms, 128 k-points, 128-point k-mesh for the field's response in a reduced basis): 91 s on 4 vCPUs (AMD EPYC).", "r²SCAN single point with band energies, 4 runs (6 atoms, 128 k-points): from 3 s (bands at 10 k-points) to 5 s (bands at 56 k-points) on 4 vCPUs, summing to 16 s.", "Together these used 7.1 vCPU-minutes."]}}